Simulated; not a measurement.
{"formula": "Sn2SeS3", "space_group": "Pm", "property": "electronic permittivity and Born charges", "method": {"name": "HSE06 perturbation theory, with the ions held, on the structure from r²SCAN+rVV10", "program": "dft", "known_error": "In our tests of HSE06 on 19 crystals without moments, the electronic permittivity was typically 2% from the measured one, and at worst 35% too low."}, "notes": ["The indices and the reflectance, at normal incidence, hold well below the gap and above the vibrations, and the polarisability is by Clausius and Mossotti's relation. A single permittivity is a mean over directions, and the single index and the reflectance follow from the mean electronic permittivity. The principal indices are listed lowest first, and the birefringence is their spread.", "Tensors have x along a and y in the plane of a and b, and a Born tensor is that of the atom at its site's listed position, with a row for each direction of the field. An element's sites are numbered in the structure's order.", "The structure's stability wasn't tested in HSE06.", "The values leave out spin–orbit coupling.", "The remaining notes are on the crystal's structure and ground state.", "The gap in r²SCAN+rVV10 is typically 20 to 30% too narrow, by our tests."], "caution": "Some of these results are doubtful; see the notes after them.", "values": {"electronic_permittivity": 6.95, "refractive_index": 2.64, "principal_refractive_indices": [2.299, 2.783, 2.795], "birefringence": 0.496, "reflectance_below_the_gap": 0.202, "electronic_polarisability_Å3_per_formula_unit": 22.8, "electronic_permittivity_tensor": [[5.29, 0, 0.01], [0, 7.81, 0], [0.01, 0, 7.74]], "born_charges_e": [{"site": "Sn1", "mean": 4.01, "tensor": [[1.81, 0, 0.08], [0, 5.07, 0], [0.05, 0, 5.15]]}, {"site": "Sn2", "mean": 3.95, "tensor": [[1.85, 0, -0.08], [0, 5.05, 0], [-0.06, 0, 4.95]]}, {"site": "Se", "mean": -1.8, "tensor": [[-0.7, 0, -0.03], [0, -2.46, 0], [0.03, 0, -2.23]]}, {"site": "S1", "mean": -1.99, "tensor": [[-0.96, 0, 0.03], [0, -2.45, 0], [0.02, 0, -2.57]]}, {"site": "S2", "mean": -2.08, "tensor": [[-1.06, 0, -0.03], [0, -2.65, 0], [-0.02, 0, -2.52]]}, {"site": "S3", "mean": -2.1, "tensor": [[-0.94, 0, 0.03], [0, -2.57, 0], [-0.03, 0, -2.78]]}]}, "structure": {"cell": {"a": 6.049, "b": 3.703, "c": 6.408, "beta": 89.96}, "sites": [["Sn", "1a", 0, 0, 0], ["Sn", "1b", 0.003, 0.5, 0.4965], ["Se", "1a", 0.7362, 0, 0.664], ["S", "1a", 0.2435, 0, 0.3305], ["S", "1b", 0.2413, 0.5, 0.8322], ["S", "1b", 0.7616, 0.5, 0.1664]], "relaxed_in": "r²SCAN+rVV10", "starting_structure": "a calculated one from the Open Quantum Materials Database"}, "ground_state": {"method": "r²SCAN+rVV10", "program": "dft", "energy_above_hull_meV_per_atom": 6, "magnetic_order": "none"}, "notes_on_the_results": {"notes": ["Those differ slightly, which adds to the error of any difference between the runs, and can by itself fail a check.", "The field's k-mesh was a little too coarse. So HSE06's response is corrected by two thirds of the change that r²SCAN shows from that mesh to a converged one, since HSE06's electronic permittivity changed by about that share in our tests. Uncorrected, the mean electronic permittivity is 6.74.", "Light that passes straight through the layers has indices of 2.783 and 2.795, which differ by 0.013.", "Where the gap without exact exchange is narrow or closed, as it is here, HSE06's electronic permittivity can be far off."]}, "run_times": {"this_property": ["HSE06 single point (6 atoms, 54 k-points): 12 s on 16 vCPUs (AMD EPYC).", "HSE06 DFPT permittivity and Born charges with their ground state (6 atoms, 54 k-points): 6.9 min on 16 vCPUs (Intel Xeon).", "r²SCAN DFPT permittivity and Born charges with their ground state (6 atoms, 54 k-points): 2.1 min on 4 vCPUs (Intel Xeon).", "r²SCAN DFPT permittivity and Born charges with their ground state (6 atoms, 168 k-points, further k-points of its own for the field's response): 23 s on 16 vCPUs (Intel Xeon).", "Together these used 2.1 vCPU-hours."]}}